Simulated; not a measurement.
{"material": "TiIr₃ on 6H-SiC(0001)", "family": "contacts to silicon carbide", "design": {"semiconductor": "6H-SiC", "face": "(0001)", "contact": "TiIr3"}, "name": "TiIr₃ on 6H-SiC(0001)", "semiconductor": "6H-SiC", "semiconductor_face": "(0001)", "contact": "TiIr3", "contact_structure": "relaxed from COD 1523588", "contact_space_group": "Pm-3m", "spin": "none, so any magnetic order is left out", "terminating_element": null, "segregated_element": null, "method": "Periodic cells of alternating semiconductor and contact, each with two interfaces and its own orientation of the contact, which takes the strain. The learned potential PET-MAD chose each cell's endings and arrangement. Our DFT code then relaxed all but the semiconductor's middle in r²SCAN (PAW, 480 eV). A barrier joins r²SCAN's Fermi level to the bulk's HSE06 band edges through the electrostatic potential in that middle, with spin–orbit coupling in the valence edge. It is the named face's, and the interface energy is the mean of that face's and the opposite one's. The interface energy is against the bulk semiconductor and the strained contact, whose strain energy is the learned potential's, at the chemical potentials given, which are in the middle of any range that is left free, and against the pure element for any added atoms. That with no reservoir has each cell at the potentials that favour it least, of those that the two crystals allow. A relaxation has settled once its forces are under 0.12 eV/Å and the next step promises under 0.03 eV, or once they are under 0.35 eV/Å and two steps have gained under 0.03 eV.", "check_against_measurements": {"summary": "This method failed its comparison with measurements on such contacts. Against 8 published barriers of cleanly laid or reacted contacts on bare 6H-SiC, it was 0.39 eV off (root mean square), and 0.18 eV too high on average. Seven more, on oxygen-covered 3C-SiC, were 0.71 eV too low. Over all 15, the difference between two contacts was 0.51 eV off, which is worse than the 0.41 eV of predicting none, and had the right sign in only 12 of 23 pairs that differ by 0.2 eV or more. Most compounds, and interface energies, are unchecked. The calculated gaps are 0.11 to 0.14 eV under the measured ones in Hara's thesis (Kyoto University). So these values are this method's, and aren't known to be a real contact's.", "properties": {}}, "notes": ["on this polar face the barrier is rough, as the potential's slope in the semiconductor's middle is followed in a straight line to the face", "every interface is clean and at 0 K; the search lets the outer 3 to 4 Å of each crystal mix, which for a reactive metal can take up most or all of the contact, as that may be only 11 Å thick", "the search is short and can miss the lowest arrangement, and the barriers have no image lowering or band bending", "the k-mesh is shifted to leave out the zone's centre, so states at a band's very edge aren't sampled; a negative barrier means that the Fermi level lies in the band, and its size is rough", "VASP supplied the band edges' small steps from the k-mesh to the true extrema, and the spin–orbit shift", "the search could add or remove outer atoms, so the element that meets the contact needn't be the one that usually ends this face"], "electron_barrier_eV": 1.56, "hole_barrier_eV": 1.35, "hse06_band_gap_eV": 2.91, "interface_energy_J_per_m2": 1.33, "interface_energy_with_no_reservoir_J_per_m2": 1.62, "values_are": "means over the cells", "cells_without_a_result": 0, "barrier_standard_error_eV": 0.19, "barrier_standard_error_is": "from the 0.27 eV by which such a contact's cells usually scatter", "chemical_potentials_against_the_elements_eV": {"Si": -0.36, "C": -0.36, "Ti": -1.57, "Ir": -0.52}, "cells": [{"contact_face": "(100)", "contact_strains_percent": [1.7, -2.1], "area_angstrom2": 73.8, "formula": "C72Ir60Si81Ti20", "electron_barrier_eV": 1.54, "hole_barrier_eV": 1.37, "interface_energy_J_per_m2": 1.31, "rough_electron_barrier_at_the_opposite_face_eV": 0.48, "k_mesh": [6, 2, 1], "largest_force_eV_per_angstrom": 0.092, "relaxation_settled": true, "thickest_mixed_layer_angstrom": 0.0, "contact_atoms": 80, "contact_atoms_over_3.6_angstrom_from_the_semiconductors": 51, "structure_from_the_learned_potential": {"lattice_angstrom": [[0.0, 5.329, 0.0], [-13.845, -2.664, 0.0], [0.112, -1.454, 37.414]], "species": ["Ir", "Ti", "Ti", "Ti", "Ti", "Ti", "Ir", "Ir", "Ir", "Ir", "Ir", "Ir", "Ir", "Ir", "Ir", "Ir", "Ir", "Ir", "Ir", "Ir", "Si", "Si", "Si", "Si", "Si", "Si", "Si", "Si", "Si", "C", "C", "C", "C", "C", "C", "C", "C", "C", "Si", "Si", "Si", "Si", "Si", "Si", "Si", "Si", "Si", "C", "C", "C", "C", "C", "C", "C", "C", "C", "Si", "Si", "Si", "Si", "Si", "Si", "Si", "Si", "Si", "C", "C", "C", "C", "C", "C", "C", "C", "C", "Si", "Si", "Si", "Si", "Si", "Si", "Si", "Si", "Si", "C", "C", "C", "C", "C", "C", "C", "C", "C", "Si", "Si", "Si", "Si", "Si", "Si", "Si", "Si", "Si", "C", "C", "C", "C", "C", "C", "C", "C", "C", "Si", "Si", "Si", "Si", "Si", "Si", "Si", "Si", "Si", "C", "C", "C", "C", "C", "C", "C", "C", "C", "Si", "Si", "Si", "Si", "Si", "Si", "Si", "Si", "Si", "C", "C", "C", "C", "C", "C", "C", "C", "C", "Si", "Si", "Si", "Si", "Si", "Si", "Si", "Si", "Si", "C", "C", "C", "C", "C", "C", "C", "C", "C", "Si", "Si", "Si", "Si", "Si", "Si", "Si", "Si", "Si", "Ir", "Ir", "Ir", "Ti", "Ir", "Ti", "Ir", "Ti", "Ti", "Ti", "Ir", "Ir", "Ir", "Ir", "Ir", "Ir", "Ir", "Ir", "Ir", "Ir", "Ti", "Ti", "Ti", "Ti", "Ti", "Ir", "Ir", "Ir", "Ir", "Ir", "Ir", "Ir", "Ir", "Ir", "Ir", "Ir", "Ir", "Ir", "Ir", "Ir", "Ti", "Ti", "Ti", "Ti", "Ti", "Ir", "Ir", "Ir", "Ir", "Ir", "Ir", "Ir", "Ir", "Ir", "Ir", "Ir", "Ir", "Ir", "Ir", "Ir"], "cartesian_positions_angstrom": [[-3.076, 1.75, -13.278], [-0.351, 1.752, -13.275], [-5.808, 1.752, -13.275], [-3.08, 4.421, -13.262], [-8.639, -0.91, -13.212], [-11.366, 1.754, -13.215], [-0.268, 4.42, -13.18], [-5.886, -0.908, -13.179], [-8.577, 1.754, -13.119], [-11.421, -0.91, -13.118], [-4.426, 3.072, -11.338], [-1.731, 3.072, -11.336], [-1.727, 0.444, -11.31], [-4.427, 0.443, -11.307], [-7.182, 0.422, -11.134], [-7.17, 3.089, -11.131], [-12.831, 0.426, -11.133], [-12.818, -2.244, -11.132], [-9.996, 3.089, -11.106], [-10.006, 0.424, -11.103], [-3.078, 1.781, -9.818], [-5.812, 1.748, -9.758], [-0.34, 1.748, -9.758], [-8.702, 1.748, -9.696], [-11.299, -0.918, -9.696], [-0.805, 4.404, -9.72], [-5.352, -0.927, -9.72], [-8.382, -0.92, -9.686], [-11.616, 1.744, -9.685], [-3.077, 1.784, -7.92], [-4.722, -0.908, -7.909], [-1.432, 4.424, -7.91], [-6.114, 1.769, -7.879], [-0.042, 1.77, -7.878], [-7.815, -0.898, -7.853], [-12.183, 1.764, -7.853], [-10.853, -0.897, -7.843], [-9.146, 1.768, -7.844], [-3.078, -0.02, -7.362], [-6.22, 0.002, -7.232], [-13.778, 2.667, -7.232], [-4.609, 2.66, -7.233], [-1.547, 2.662, -7.233], [-7.658, 2.67, -7.207], [-12.343, 0.004, -7.206], [-10.705, 2.672, -7.195], [-9.296, 0.008, -7.195], [-12.325, 0.002, -5.331], [-9.254, 0.005, -5.324], [-10.746, 2.669, -5.324], [-6.176, 0.0, -5.349], [-7.675, 2.667, -5.331], [-3.077, -0.013, -5.422], [-4.61, 2.661, -5.352], [0.02, 0.0, -5.349], [-1.546, 2.661, -5.352], [-0.008, 1.776, -4.706], [-10.78, -0.885, -4.698], [-12.297, 1.778, -4.704], [-7.702, -0.886, -4.704], [-9.219, 1.78, -4.698], [-4.615, 4.441, -4.732], [-6.146, 1.776, -4.706], [-1.54, 4.441, -4.732], [-3.077, 1.763, -4.728], [0.0, 1.776, -2.831], [-10.768, -0.888, -2.831], [-12.307, 1.776, -2.831], [-7.692, -0.888, -2.831], [-9.23, 1.776, -2.831], [-4.615, 4.441, -2.831], [-6.153, 1.776, -2.831], [-1.538, 4.441, -2.831], [-3.077, 1.776, -2.831], [-1.538, 0.888, -2.204], [-12.307, -1.776, -2.204], [0.0, 3.553, -2.204], [-9.23, -1.776, -2.204], [-10.768, 0.888, -2.204], [-6.153, 3.553, -2.204], [-7.692, 0.888, -2.204], [-3.077, 3.553, -2.204], [-4.615, 0.888, -2.204], [-1.538, 0.888, -0.317], [-12.307, -1.776, -0.317], [0.0, 3.553, -0.317], [-9.23, -1.776, -0.317], [-10.768, 0.888, -0.317], [-6.153, 3.553, -0.317], [-7.692, 0.888, -0.317], [-3.077, 3.553, -0.317], [-4.615, 0.888, -0.317], [-12.307, 0.0, 0.314], [-9.23, 0.0, 0.314], [-10.768, 2.664, 0.314], [-6.153, 0.0, 0.314], [-7.692, 2.664, 0.314], [-3.077, 0.0, 0.314], [-4.615, 2.664, 0.314], [0.0, 0.0, 0.314], [-1.538, 2.664, 0.314], [-12.307, 0.0, 2.206], [-9.23, 0.0, 2.206], [-10.768, 2.664, 2.206], [-6.153, 0.0, 2.206], [-7.692, 2.664, 2.206], [-3.077, 0.0, 2.206], [-4.615, 2.664, 2.206], [0.0, 0.0, 2.206], [-1.538, 2.664, 2.206], [-1.538, 0.888, 2.831], [-12.307, -1.776, 2.831], [0.0, 3.553, 2.831], [-9.23, -1.776, 2.831], [-10.768, 0.888, 2.831], [-6.153, 3.553, 2.831], [-7.692, 0.888, 2.831], [-3.077, 3.553, 2.831], [-4.615, 0.888, 2.831], [-1.533, 0.891, 4.72], [-12.312, -1.778, 4.719], [-0.0, 3.547, 4.722], [-9.227, -1.769, 4.718], [-10.772, 0.897, 4.718], [-6.155, 3.548, 4.72], [-7.687, 0.884, 4.719], [-3.075, 3.561, 4.719], [-4.62, 0.892, 4.719], [0.002, 1.773, 5.368], [-10.775, -0.882, 5.333], [-12.318, 1.776, 5.356], [-7.683, -0.89, 5.358], [-9.222, 1.781, 5.334], [-4.623, 4.444, 5.342], [-6.159, 1.774, 5.364], [-1.529, 4.444, 5.349], [-3.075, 1.781, 5.334], [-10.78, -0.888, 7.205], [-9.215, 1.776, 7.208], [-3.075, 1.776, 7.206], [-4.633, 4.444, 7.225], [-1.52, 4.446, 7.238], [-12.327, 1.782, 7.253], [-7.674, -0.884, 7.258], [-6.165, 1.779, 7.271], [-13.84, -0.883, 7.279], [-10.76, 2.654, 7.806], [-9.24, -0.007, 7.815], [-3.08, -0.013, 7.805], [-4.606, 2.666, 7.843], [-1.552, 2.672, 7.866], [-12.291, 0.013, 7.896], [-7.708, 2.678, 7.907], [-6.142, 0.014, 7.928], [-13.852, -2.648, 7.937], [-10.737, 2.609, 9.652], [-9.265, -0.049, 9.666], [-3.09, -0.063, 9.652], [-4.578, 2.646, 9.715], [-1.581, 2.669, 9.755], [-12.262, 0.03, 9.819], [-7.734, 2.698, 9.848], [-6.128, 0.043, 9.9], [-0.014, 0.048, 9.925], [-3.081, 1.65, 10.344], [-10.752, -1.013, 10.379], [-9.254, 1.661, 10.407], [-4.575, 4.38, 10.462], [-6.131, 1.916, 10.47], [-0.01, 1.932, 10.475], [-7.741, -0.788, 10.472], [-12.244, 1.848, 10.478], [-1.599, 4.434, 10.477], [-2.957, 0.338, 12.509], [-11.268, 2.989, 12.542], [-8.521, 0.311, 12.573], [-0.153, 0.231, 12.638], [-5.701, 2.943, 12.625], [-5.817, 0.256, 12.654], [-0.208, 2.912, 12.656], [-8.4, 2.956, 12.71], [-11.355, 0.307, 12.752], [-2.939, 2.986, 12.804], [-9.902, 1.646, 14.49], [-9.874, -1.029, 14.491], [-4.35, 1.617, 14.511], [-1.582, 1.602, 14.522], [-4.337, 4.315, 14.518], [-12.651, -1.06, 14.523], [-7.119, 1.617, 14.516], [-1.585, 4.306, 14.534], [-7.116, -1.033, 14.524], [-12.656, 1.633, 14.536], [-0.197, 0.298, 16.539], [-11.256, 0.296, 16.497], [-5.73, 0.3, 16.527], [-2.971, 2.957, 16.495], [-8.52, 2.963, 16.506], [-0.19, 2.951, 16.459], [-11.265, 2.964, 16.473], [-5.736, 2.958, 16.458], [-2.964, 0.299, 16.49], [-8.504, 0.3, 16.461], [-12.646, -1.034, 18.408], [-9.885, 1.628, 18.41], [-4.355, 1.631, 18.412], [-1.577, 4.289, 18.408], [-7.129, -1.032, 18.4], [-1.574, 1.631, 18.413], [-12.642, 1.629, 18.403], [-7.125, 1.632, 18.402], [-4.353, 4.29, 18.409], [-9.885, -1.034, 18.411], [-0.185, 0.298, 20.334], [-11.272, 0.3, 20.354], [-5.752, 0.299, 20.337], [-2.968, 2.963, 20.33], [-8.507, 2.964, 20.35], [-0.165, 2.962, 20.346], [-11.251, 2.962, 20.365], [-5.765, 2.962, 20.345], [-2.965, 0.296, 20.345], [-8.52, 0.299, 20.366], [-12.642, -1.034, 22.3], [-9.888, 1.632, 22.339], [-4.366, 1.636, 22.254], [-1.564, 4.289, 22.252], [-7.135, -1.032, 22.298], [-1.564, 1.636, 22.254], [-12.639, 1.633, 22.299], [-7.132, 1.631, 22.302], [-4.364, 4.289, 22.253], [-9.886, -1.033, 22.339]]}, "structure_relaxed_in_r2scan": {"lattice_angstrom": [[0.0, 5.329, 0.0], [-13.845, -2.664, 0.0], [0.113, -1.476, 37.412]], "species": ["Ir", "Ti", "Ti", "Ti", "Ti", "Ti", "Ir", "Ir", "Ir", "Ir", "Ir", "Ir", "Ir", "Ir", "Ir", "Ir", "Ir", "Ir", "Ir", "Ir", "Si", "Si", "Si", "Si", "Si", "Si", "Si", "Si", "Si", "C", "C", "C", "C", "C", "C", "C", "C", "C", "Si", "Si", "Si", "Si", "Si", "Si", "Si", "Si", "Si", "C", "C", "C", "C", "C", "C", "C", "C", "C", "Si", "Si", "Si", "Si", "Si", "Si", "Si", "Si", "Si", "C", "C", "C", "C", "C", "C", "C", "C", "C", "Si", "Si", "Si", "Si", "Si", "Si", "Si", "Si", "Si", "C", "C", "C", "C", "C", "C", "C", "C", "C", "Si", "Si", "Si", "Si", "Si", "Si", "Si", "Si", "Si", "C", "C", "C", "C", "C", "C", "C", "C", "C", "Si", "Si", "Si", "Si", "Si", "Si", "Si", "Si", "Si", "C", "C", "C", "C", "C", "C", "C", "C", "C", "Si", "Si", "Si", "Si", "Si", "Si", "Si", "Si", "Si", "C", "C", "C", "C", "C", "C", "C", "C", "C", "Si", "Si", "Si", "Si", "Si", "Si", "Si", "Si", "Si", "C", "C", "C", "C", "C", "C", "C", "C", "C", "Si", "Si", "Si", "Si", "Si", "Si", "Si", "Si", "Si", "Ir", "Ir", "Ir", "Ti", "Ir", "Ti", "Ir", "Ti", "Ti", "Ti", "Ir", "Ir", "Ir", "Ir", "Ir", "Ir", "Ir", "Ir", "Ir", "Ir", "Ti", "Ti", "Ti", "Ti", "Ti", "Ir", "Ir", "Ir", "Ir", "Ir", "Ir", "Ir", "Ir", "Ir", "Ir", "Ir", "Ir", "Ir", "Ir", "Ir", "Ti", "Ti", "Ti", "Ti", "Ti", "Ir", "Ir", "Ir", "Ir", "Ir", "Ir", "Ir", "Ir", "Ir", "Ir", "Ir", "Ir", "Ir", "Ir", "Ir"], "cartesian_positions_angstrom": [[-3.077, 1.747, -13.283], [-0.351, 1.752, -13.294], [-5.804, 1.753, -13.294], [-3.078, 4.417, -13.277], [-8.637, -0.912, -13.262], [-11.363, 1.752, -13.262], [-0.269, 4.421, -13.199], [-5.885, -0.907, -13.199], [-8.578, 1.754, -13.146], [-11.421, -0.911, -13.145], [-4.433, 3.07, -11.331], [-1.722, 3.067, -11.326], [-1.72, 0.443, -11.299], [-4.435, 0.446, -11.296], [-7.186, 0.42, -11.147], [-7.178, 3.084, -11.136], [-12.82, 0.416, -11.142], [-12.814, -2.248, -11.141], [-9.997, 3.082, -11.111], [-10.002, 0.417, -11.099], [-3.078, 1.783, -9.835], [-5.84, 1.746, -9.775], [-0.315, 1.747, -9.775], [-8.732, 1.749, -9.7], [-11.268, -0.924, -9.7], [-0.861, 4.402, -9.713], [-5.292, -0.929, -9.713], [-8.35, -0.917, -9.694], [-11.649, 1.743, -9.694], [-3.078, 1.793, -7.93], [-4.722, -0.905, -7.894], [-1.433, 4.425, -7.894], [-6.114, 1.77, -7.885], [-0.041, 1.77, -7.885], [-7.821, -0.898, -7.85], [-12.178, 1.765, -7.849], [-10.855, -0.899, -7.839], [-9.145, 1.767, -7.84], [-3.078, -0.008, -7.362], [-6.222, 0.007, -7.233], [-13.777, 2.671, -7.234], [-4.613, 2.657, -7.239], [-1.542, 2.657, -7.239], [-7.659, 2.671, -7.212], [-12.341, 0.005, -7.211], [-10.705, 2.673, -7.195], [-9.294, 0.008, -7.195], [-12.326, 0.004, -5.329], [-9.256, 0.007, -5.319], [-10.744, 2.671, -5.319], [-6.177, 0.003, -5.345], [-7.672, 2.668, -5.33], [-3.076, -0.012, -5.414], [-4.609, 2.66, -5.35], [0.023, 0.003, -5.346], [-1.545, 2.659, -5.35], [-0.007, 1.777, -4.71], [-10.78, -0.884, -4.7], [-12.298, 1.779, -4.707], [-7.702, -0.886, -4.707], [-9.219, 1.782, -4.7], [-4.614, 4.44, -4.736], [-6.147, 1.777, -4.71], [-1.539, 4.439, -4.736], [-3.077, 1.765, -4.731], [0.0, 1.776, -2.831], [-10.768, -0.888, -2.831], [-12.307, 1.776, -2.831], [-7.692, -0.888, -2.831], [-9.23, 1.776, -2.831], [-4.615, 4.441, -2.831], [-6.153, 1.776, -2.831], [-1.538, 4.441, -2.831], [-3.077, 1.776, -2.831], [-1.538, 0.888, -2.204], [-12.307, -1.776, -2.204], [0.0, 3.553, -2.204], [-9.23, -1.776, -2.204], [-10.768, 0.888, -2.204], [-6.153, 3.553, -2.204], [-7.692, 0.888, -2.204], [-3.077, 3.553, -2.204], [-4.615, 0.888, -2.204], [-1.538, 0.888, -0.317], [-12.307, -1.776, -0.317], [0.0, 3.553, -0.317], [-9.23, -1.776, -0.317], [-10.768, 0.888, -0.317], [-6.153, 3.553, -0.317], [-7.692, 0.888, -0.317], [-3.077, 3.553, -0.317], [-4.615, 0.888, -0.317], [-12.307, 0.0, 0.314], [-9.23, 0.0, 0.314], [-10.768, 2.664, 0.314], [-6.153, 0.0, 0.314], [-7.692, 2.664, 0.314], [-3.077, 0.0, 0.314], [-4.615, 2.664, 0.314], [0.0, 0.0, 0.314], [-1.538, 2.664, 0.314], [-12.307, 0.0, 2.206], [-9.23, 0.0, 2.206], [-10.768, 2.664, 2.206], [-6.153, 0.0, 2.206], [-7.692, 2.664, 2.206], [-3.077, 0.0, 2.206], [-4.615, 2.664, 2.206], [0.0, 0.0, 2.206], [-1.538, 2.664, 2.206], [-1.538, 0.888, 2.831], [-12.307, -1.776, 2.831], [0.0, 3.553, 2.831], [-9.23, -1.776, 2.831], [-10.768, 0.888, 2.831], [-6.153, 3.553, 2.831], [-7.692, 0.888, 2.831], [-3.077, 3.553, 2.831], [-4.615, 0.888, 2.831], [-1.533, 0.897, 4.714], [-12.312, -1.77, 4.713], [0.001, 3.554, 4.717], [-9.226, -1.763, 4.714], [-10.772, 0.902, 4.715], [-6.155, 3.554, 4.716], [-7.687, 0.892, 4.713], [-3.076, 3.568, 4.716], [-4.62, 0.899, 4.714], [0.002, 1.782, 5.368], [-10.775, -0.877, 5.335], [-12.318, 1.787, 5.356], [-7.682, -0.879, 5.36], [-9.221, 1.788, 5.337], [-4.626, 4.453, 5.345], [-6.159, 1.782, 5.365], [-1.527, 4.453, 5.35], [-3.075, 1.788, 5.334], [-10.779, -0.872, 7.2], [-9.216, 1.793, 7.204], [-3.074, 1.793, 7.2], [-4.633, 4.461, 7.221], [-1.52, 4.464, 7.232], [-12.324, 1.799, 7.247], [-7.676, -0.866, 7.256], [-6.163, 1.797, 7.27], [-13.841, -0.868, 7.275], [-10.758, 2.672, 7.813], [-9.242, 0.011, 7.822], [-3.08, 0.006, 7.808], [-4.601, 2.686, 7.852], [-1.554, 2.692, 7.87], [-12.288, 0.031, 7.897], [-7.71, 2.697, 7.911], [-6.142, 0.032, 7.936], [-13.85, -2.634, 7.943], [-10.734, 2.638, 9.655], [-9.271, -0.017, 9.669], [-3.086, -0.022, 9.649], [-4.573, 2.679, 9.717], [-1.58, 2.699, 9.75], [-12.269, 0.051, 9.806], [-7.725, 2.721, 9.84], [-6.134, 0.065, 9.896], [-0.011, 0.068, 9.915], [-3.078, 1.687, 10.369], [-10.756, -0.982, 10.385], [-9.253, 1.694, 10.409], [-4.563, 4.419, 10.455], [-6.126, 1.941, 10.471], [-0.012, 1.951, 10.47], [-7.747, -0.76, 10.476], [-12.242, 1.871, 10.478], [-1.603, 4.465, 10.472], [-2.971, 0.268, 12.514], [-11.249, 2.934, 12.553], [-8.532, 0.266, 12.584], [-0.141, 0.223, 12.61], [-5.711, 2.904, 12.634], [-5.838, 0.231, 12.634], [-0.208, 2.892, 12.656], [-8.372, 2.92, 12.698], [-11.376, 0.264, 12.742], [-2.939, 2.935, 12.807], [-9.89, 1.603, 14.502], [-9.888, -1.068, 14.496], [-4.343, 1.578, 14.503], [-1.59, 1.571, 14.5], [-4.349, 4.266, 14.514], [-12.648, -1.085, 14.503], [-7.121, 1.591, 14.507], [-1.577, 4.262, 14.52], [-7.118, -1.063, 14.518], [-12.658, 1.6, 14.518], [-0.192, 0.258, 16.518], [-11.256, 0.275, 16.481], [-5.736, 0.264, 16.512], [-2.968, 2.937, 16.483], [-8.516, 2.937, 16.488], [-0.189, 2.915, 16.448], [-11.272, 2.945, 16.456], [-5.742, 2.925, 16.45], [-2.965, 0.281, 16.459], [-8.499, 0.276, 16.452], [-12.647, -1.06, 18.396], [-9.886, 1.609, 18.391], [-4.354, 1.606, 18.395], [-1.58, 4.265, 18.385], [-7.123, -1.059, 18.388], [-1.575, 1.605, 18.396], [-12.649, 1.602, 18.385], [-7.129, 1.606, 18.393], [-4.352, 4.268, 18.386], [-9.888, -1.055, 18.393], [-0.186, 0.272, 20.317], [-11.272, 0.277, 20.33], [-5.743, 0.275, 20.319], [-2.965, 2.941, 20.312], [-8.502, 2.942, 20.328], [-0.17, 2.94, 20.331], [-11.25, 2.938, 20.348], [-5.759, 2.939, 20.331], [-2.964, 0.272, 20.326], [-8.524, 0.275, 20.347], [-12.642, -1.058, 22.279], [-9.885, 1.608, 22.316], [-4.362, 1.612, 22.252], [-1.564, 4.266, 22.251], [-7.133, -1.054, 22.277], [-1.565, 1.61, 22.248], [-12.641, 1.608, 22.276], [-7.134, 1.61, 22.277], [-4.368, 4.269, 22.247], [-9.889, -1.056, 22.314]]}}, {"contact_face": "(111)", "contact_strains_percent": [-2.1, -2.1], "area_angstrom2": 24.6, "formula": "C27Ir18Si29Ti6", "electron_barrier_eV": 1.58, "hole_barrier_eV": 1.33, "interface_energy_J_per_m2": 1.35, "rough_electron_barrier_at_the_opposite_face_eV": 2.34, "k_mesh": [6, 6, 1], "largest_force_eV_per_angstrom": 0.059, "relaxation_settled": true, "thickest_mixed_layer_angstrom": 0.0, "contact_atoms": 24, "contact_atoms_over_3.6_angstrom_from_the_semiconductors": 16, "structure_from_the_learned_potential": {"lattice_angstrom": [[0.0, 5.329, 0.0], [-4.615, -2.664, 0.0], [-1.543, -0.892, 37.904]], "species": ["Ti", "Ir", "Ir", "Ir", "Ir", "Ir", "Ir", "Ti", "Si", "Si", "C", "C", "C", "Si", "Si", "Si", "C", "C", "C", "Si", "Si", "Si", "C", "C", "C", "Si", "Si", "Si", "C", "C", "C", "Si", "Si", "Si", "C", "C", "C", "Si", "Si", "Si", "C", "C", "C", "Si", "Si", "Si", "C", "C", "C", "Si", "Si", "Si", "C", "C", "C", "Si", "Si", "Si", "C", "C", "C", "Si", "Si", "Si", "Ti", "Ir", "Ir", "Ir", "Ir", "Ir", "Ir", "Ti", "Ti", "Ir", "Ir", "Ir", "Ti", "Ir", "Ir", "Ir"], "cartesian_positions_angstrom": [[-4.616, 0.888, -16.291], [-2.303, -0.437, -16.172], [-2.301, 2.212, -16.173], [-0.008, 0.886, -16.173], [-1.545, 3.551, -13.931], [-3.842, -0.452, -13.929], [-3.842, 2.226, -13.933], [-1.537, 0.887, -13.953], [-4.617, 0.889, -12.192], [-3.077, -1.778, -12.186], [-1.539, 0.888, -10.382], [-0.002, 3.552, -10.36], [-3.078, 3.552, -10.359], [-3.028, 1.744, -9.778], [-0.054, 1.747, -9.779], [-1.538, -0.828, -9.778], [-3.081, 1.778, -7.869], [-1.539, 4.436, -7.869], [-4.612, -0.886, -7.869], [-1.539, 2.663, -7.244], [-3.077, 0.0, -7.244], [-4.617, -2.664, -7.243], [-3.077, 0.0, -5.344], [-0.001, 0.0, -5.344], [-1.54, 2.664, -5.344], [-0.001, 1.776, -4.723], [-1.539, 4.44, -4.723], [-3.077, 1.776, -4.723], [0.0, 1.776, -2.831], [-1.538, 4.441, -2.831], [-3.077, 1.776, -2.831], [-1.538, 0.888, -2.204], [-3.077, -1.776, -2.204], [0.0, 3.553, -2.204], [-1.538, 0.888, -0.317], [-3.077, -1.776, -0.317], [0.0, 3.553, -0.317], [-3.077, 0.0, 0.314], [0.0, 0.0, 0.314], [-1.538, 2.664, 0.314], [-3.077, 0.0, 2.206], [0.0, 0.0, 2.206], [-1.538, 2.664, 2.206], [-1.538, 0.888, 2.831], [-3.077, -1.776, 2.831], [0.0, 3.553, 2.831], [-1.541, 0.892, 4.717], [-3.074, -1.774, 4.717], [-0.001, 3.55, 4.717], [0.001, 1.77, 5.351], [-1.533, 4.447, 5.351], [-3.084, 1.78, 5.35], [-4.613, -0.901, 7.234], [-1.529, 4.452, 7.234], [-3.09, 1.782, 7.233], [-1.539, 2.666, 7.838], [-3.077, 0.002, 7.858], [-4.616, 2.665, 7.921], [-1.539, 2.666, 9.683], [-3.078, 0.001, 9.72], [-4.617, 2.665, 9.897], [-0.016, 1.849, 10.422], [-3.006, 1.754, 10.422], [-1.595, 4.393, 10.423], [-4.618, 2.659, 12.752], [-2.355, 1.367, 12.728], [-0.016, 2.596, 12.73], [-2.253, 4.009, 12.731], [-3.848, -1.342, 14.949], [-3.852, 1.324, 14.949], [-1.538, -0.006, 14.948], [-1.544, 2.658, 14.963], [-3.082, -0.005, 17.199], [-0.765, 3.987, 17.211], [-0.78, 1.32, 17.212], [-3.08, 2.666, 17.212], [-0.006, 5.324, 19.448], [-2.313, 1.323, 19.452], [-2.315, 3.994, 19.452], [-4.614, -0.005, 19.452]]}, "structure_relaxed_in_r2scan": {"lattice_angstrom": [[0.0, 5.329, 0.0], [-4.615, -2.664, 0.0], [-1.523, -0.886, 37.853]], "species": ["Ti", "Ir", "Ir", "Ir", "Ir", "Ir", "Ir", "Ti", "Si", "Si", "C", "C", "C", "Si", "Si", "Si", "C", "C", "C", "Si", "Si", "Si", "C", "C", "C", "Si", "Si", "Si", "C", "C", "C", "Si", "Si", "Si", "C", "C", "C", "Si", "Si", "Si", "C", "C", "C", "Si", "Si", "Si", "C", "C", "C", "Si", "Si", "Si", "C", "C", "C", "Si", "Si", "Si", "C", "C", "C", "Si", "Si", "Si", "Ti", "Ir", "Ir", "Ir", "Ir", "Ir", "Ir", "Ti", "Ti", "Ir", "Ir", "Ir", "Ti", "Ir", "Ir", "Ir"], "cartesian_positions_angstrom": [[-4.617, 0.887, -16.213], [-2.303, -0.432, -16.168], [-2.301, 2.206, -16.155], [-0.017, 0.886, -16.157], [-1.549, 3.557, -13.913], [-3.837, -0.452, -13.908], [-3.84, 2.232, -13.92], [-1.538, 0.893, -13.858], [-4.615, 0.89, -12.178], [-3.076, -1.782, -12.15], [-1.538, 0.889, -10.393], [0.001, 3.554, -10.36], [-3.076, 3.552, -10.344], [-3.028, 1.746, -9.768], [-0.049, 1.751, -9.77], [-1.535, -0.831, -9.769], [-3.08, 1.778, -7.871], [-1.538, 4.437, -7.871], [-4.611, -0.886, -7.871], [-1.538, 2.664, -7.244], [-3.075, 0.001, -7.244], [-4.616, -2.664, -7.244], [-3.076, 0.0, -5.345], [-0.0, 0.0, -5.345], [-1.538, 2.664, -5.345], [0.0, 1.776, -4.724], [-1.538, 4.441, -4.724], [-3.076, 1.776, -4.724], [0.0, 1.776, -2.831], [-1.538, 4.441, -2.831], [-3.077, 1.776, -2.831], [-1.538, 0.888, -2.204], [-3.077, -1.776, -2.204], [0.0, 3.553, -2.204], [-1.538, 0.888, -0.317], [-3.077, -1.776, -0.317], [0.0, 3.553, -0.317], [-3.077, 0.0, 0.314], [0.0, 0.0, 0.314], [-1.538, 2.664, 0.314], [-3.077, 0.0, 2.206], [0.0, 0.0, 2.206], [-1.538, 2.664, 2.206], [-1.538, 0.888, 2.831], [-3.077, -1.776, 2.831], [0.0, 3.553, 2.831], [-1.544, 0.89, 4.722], [-3.076, -1.776, 4.722], [-0.003, 3.548, 4.722], [-0.001, 1.768, 5.348], [-1.536, 4.446, 5.348], [-3.087, 1.778, 5.348], [-4.618, -0.901, 7.239], [-1.536, 4.449, 7.239], [-3.094, 1.779, 7.239], [-1.544, 2.663, 7.84], [-3.083, -0.0, 7.856], [-4.621, 2.663, 7.913], [-1.547, 2.665, 9.69], [-3.086, 0.001, 9.731], [-4.624, 2.665, 9.901], [-0.023, 1.846, 10.426], [-3.02, 1.754, 10.422], [-1.602, 4.396, 10.42], [-4.612, 2.651, 12.736], [-2.342, 1.377, 12.721], [-0.006, 2.598, 12.73], [-2.244, 4.017, 12.717], [-3.834, -1.342, 14.953], [-3.845, 1.331, 14.936], [-1.527, 0.0, 14.94], [-1.528, 2.665, 14.973], [-3.068, -0.005, 17.198], [-0.757, 3.987, 17.186], [-0.766, 1.327, 17.188], [-3.066, 2.664, 17.189], [0.012, 5.326, 19.452], [-2.296, 1.328, 19.441], [-2.295, 3.996, 19.438], [-4.604, -0.004, 19.436]]}}], "notes_on_the_results": {"notes": ["the search could add or remove atoms at the chemical potentials given, as if from a reservoir, and the interface energy includes what that gained; had the two crystals been their only source, with pure elements left over, the same cells would give 1.62 J/m², or less if those elements reacted in turn"]}, "run_times": ["structure search with the learned potential PET-MAD, 3 runs (80 to 233 atoms): 348 to 1,754 s each on 16 vCPUs (AMD EPYC, Intel Xeon).", "r²SCAN relaxation in our DFT code, 2 runs (80 to 233 atoms): 221 to 817 s each on 16 vCPUs (Intel Xeon).", "r²SCAN single point in our DFT code (233 atoms): 1,298 s on 16 vCPUs (AMD EPYC).", "r²SCAN single point in our DFT code (80 atoms): 66 s on 16 vCPUs (AMD EPYC)."]}